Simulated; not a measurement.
{"formula": "Sc4Ni2In5", "space_group": "P2/m", "property": "Bader charges", "method": {"name": "r²SCAN, with Bader's analysis of the density", "program": "our DFT code", "known_error": "In our tests on over 100 crystals, our DFT code's and VASP's mean charges of an element differed by 0.01 e in the median, and by about 0.3 e at most, in perchlorates, where our DFT code's match a calculation with all the electrons."}, "notes": ["A Bader charge is not an oxidation state: in a salt it's usually smaller, and in an alloy it also counts how the atoms share the space.", "Our own script averages the atoms' charges, and gives any maximum of the density on a bond between two like atoms of a non-metal or metalloid to those atoms.", "Electrons between the atoms, as in an electride, count as an atom's unless the density has a maximum there."], "structure": {"cell": {"a": 7.43, "b": 3.308, "c": 9.116, "beta": 94.74}, "sites": [["Sc", "2m", 0.2971, 0, 0.5623], ["Sc", "2m", 0.3144, 0, 0.1581], ["Ni", "2n", 0.4267, 0.5, 0.3681], ["In", "1b", 0, 0.5, 0], ["In", "2n", 0.0451, 0.5, 0.3343], ["In", "2n", 0.3455, 0.5, 0.8571]], "relaxed_in": "r²SCAN", "starting_structure": "a calculated one, made by putting other elements into a structure from the Materials Project or the Crystallography Open Database and relaxing it with the learned potential PET-OMat"}, "values": {"mean_charges_e": {"Sc": 1.47, "Ni": -1.36, "In": -0.63}, "mean_basin_volumes_Å3": {"Sc": 12.0, "Ni": 19.1, "In": 27.5}}, "ground_state": {"method": "r²SCAN", "program": "our DFT code", "energy_above_hull_meV_per_atom": 10, "magnetic_order": "none"}, "run_times": {"this_property": ["Our DFT code, r²SCAN single point with Bader charges (11 atoms, 400 k-points): 22 s on 16 vCPUs (AMD EPYC)."]}}